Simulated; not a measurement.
{"formula": "Sr4InBi", "space_group": "Pmmn", "property": "relaxed structure and formation energy", "method": {"name": "r²SCAN", "program": "our DFT code", "known_error": "On alloys and other crystals with few anions or none in our tests, it missed measured formation enthalpies by 0.05 eV per atom and volumes by 1.5% on average. Its competing phases and elements may have used any of our builds. Put on one zero, their energies agreed within 0.13 meV per atom in nine of ten, but about one magnetic run in fifty ended in another state."}, "notes": ["A learned potential took the relaxation's first steps, and DFT finished it. No distortion of lower symmetry was looked for, except any that an order of spins or orbitals brings, so the crystal may be unstable against one.", "The values with spin–orbit coupling rest on a further run, with no atom moved. All the others leave it out. In our tests on six compounds, our DFT code and VASP differed by 0.01 eV per atom on average in the coupling's effect on the formation energy.", "The hull is built from a list of measured and predicted phases of these elements, in the same method. Most of those were relaxed by a learned potential and then loosely by DFT, which in a few left the potential's cell as it was.", "Without spin–orbit coupling, which lowers free atoms of Tl, Pb, Bi and Po, the cohesive energy is too high.", "The states at the Fermi level are averaged over about 0.1 eV.", "A label such as Sr1 counts that element's sites, in the structure's order.", "The formation energy is relative to fcc Sr (ferromagnetic in r²SCAN, unlike the real metal; the moments lower that metal by about 8 meV per Sr atom), tetragonal In and rhombohedral Bi.", "Our list of phases has no other structure of this formula, so none was compared."], "values": {"formation_energy_eV_per_atom": -0.652, "energy_above_hull_meV_per_atom": 54, "cohesive_energy_eV_per_atom": 2.63, "band_gap_eV": 0.0, "states_at_fermi_level_per_eV_per_atom": 0.11, "unenhanced_sommerfeld_coefficient_mJ_per_K2_per_mol_of_atoms": 0.25, "density_g_per_cm3": 4.96, "volume_Å3_per_atom": 37.61, "magnetic_order": "none", "formation_energy_with_spin_orbit_eV_per_atom": -0.641, "band_gap_with_spin_orbit_eV": 0.0, "states_at_fermi_level_with_spin_orbit_per_eV_per_atom": 0.11, "dimensions_of_bonding": 3, "is_polar": false, "nearest_neighbours_Å": {"Sr–In": 3.25, "Sr–Bi": 3.35, "Sr–Sr": 3.72}, "neighbours": {"Sr1": "1 In at 3.25 Å, 4 Bi (2 at 3.35 and 2 at 3.90 Å) and 6 Sr (4 at 3.88 and 2 at 4.04 Å)", "Sr2": "4 In (2 at 3.33 and 2 at 3.90 Å), 1 Bi at 3.41 Å and 6 Sr (2 at 3.72 and 4 at 3.84 Å)", "Sr3": "8 Sr at 3.72 to 4.04 Å, 3 In (1 at 3.77 and 2 at 3.80 Å) and 3 Bi (1 at 3.92 and 2 at 3.95 Å)", "In": "11 Sr (3 at 3.25 to 3.33 and 8 at 3.77 to 3.90 Å)", "Bi": "11 Sr (3 at 3.35 to 3.41 and 8 at 3.90 to 3.95 Å)"}, "lowest_mixture_of_other_formulas": [{"formula": "Sr28In11", "space_group": "Imm2", "share_of_atoms": 0.471, "formation_energy_eV_per_atom": -0.388, "structure_is_from": "the Materials Project"}, {"formula": "Sr5Bi3", "space_group": "P6_3/mcm", "share_of_atoms": 0.444, "formation_energy_eV_per_atom": -1.086, "structure_is_from": "the Materials Project"}, {"formula": "Sr3In2", "space_group": "C2/c", "share_of_atoms": 0.085, "formation_energy_eV_per_atom": -0.484, "structure_is_by_analogy": true}], "energy_above_that_mixture_meV_per_atom": 54}, "structure": {"origin_choice": 2, "cell": {"a": 5.788, "b": 7.797, "c": 10}, "sites": [["Sr", "2a", 0.25, 0.25, 0.0905], ["Sr", "2b", 0.25, 0.75, 0.4199], ["Sr", "4e", 0.25, 0.5018, 0.7376], ["In", "2a", 0.25, 0.25, 0.4158], ["Bi", "2b", 0.25, 0.75, 0.079]], "relaxed_in": "r²SCAN", "before_relaxation": {"source": "a calculated one from the Alexandria database", "space_group": "Pmmn", "origin_choice": 2, "cell": {"a": 5.838, "b": 7.75, "c": 10.1}, "sites": [["Sr", "2a", 0.25, 0.25, 0.0895], ["Sr", "2b", 0.25, 0.75, 0.4201], ["Sr", "4e", 0.25, 0.5016, 0.7399], ["In", "2a", 0.25, 0.25, 0.4161], ["Bi", "2b", 0.25, 0.75, 0.0803]]}}, "notes_on_the_results": {"notes": ["No moments survive from a start with parallel spins.", "It has no gap, as the valence and conduction bands overlap, by at least 0.27 eV.", "With spin–orbit coupling it has no gap, as the valence and conduction bands overlap by at least 0.25 eV. Without it there is none, as they overlap by at least 0.27 eV. The two overlaps come from different k-points, so a change in them needn't all be the coupling's."]}, "run_times": {"relaxation_and_ground_state": ["The learned potential PET-MAD, first guess at the structure, which DFT may not use (12 atoms): 9 s on 4 vCPUs (Intel Xeon).", "Our DFT code, r²SCAN single point, 3 runs (12 atoms): from 14 s (72 k-points, light settings) to 34 s (24 k-points, spin-polarised) on 4 vCPUs (AMD EPYC), summing to 80 s.", "Our DFT code, r²SCAN relaxation, 2 runs (12 atoms): 12 s (200 k-points, 2 steps) and 13 s (90 k-points, 6 steps) on 16 vCPUs (AMD EPYC).", "Our DFT code, r²SCAN single point with band energies (12 atoms, 108 k-points, bands at 116 k-points): 18 s on 16 vCPUs (AMD EPYC).", "Our DFT code, r²SCAN single point with band energies, 2 runs (12 atoms, 108 k-points): 19 s (bands at 15 k-points) and 30 s (bands at 13 k-points) on 4 vCPUs (AMD EPYC).", "Our DFT code, r²SCAN single point with density of states (12 atoms, 54 k-points, 432-point k-mesh for the density of states): 16 s on 16 vCPUs (AMD EPYC).", "Our DFT code, r²SCAN+SOC single point with density of states (12 atoms, 54 k-points, 432-point k-mesh for the density of states): 45 s on 16 vCPUs (AMD EPYC).", "Our DFT code, r²SCAN+SOC single point with band energies (12 atoms, 54 k-points, bands at 15 k-points): 23 s on 16 vCPUs (AMD EPYC).", "Together these used 43 vCPU-minutes."]}}